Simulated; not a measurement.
{"property": "core-level binding energies and their shifts (XPS)", "surface": "bare Ru(0001)", "species": "SiMe2Cl2 (dichlorodimethylsilane), adsorbed whole. 2 of its Cl are each bonded to 1 Ru of the surface.", "structure_from": "r²SCAN+rVV10 in our DFT code relaxed it, after a search with a learned potential. It's the lowest structure found in which the adsorbate stays whole, but the search also met a lower product of a reaction. In that functional it lies at -0.90 eV from the clean slab and the free adsorbate.", "series": ["Core levels after adsorption of the methylchlorosilanes on bare Ru(0001), changing the number of Cl", "Core levels after adsorption of SiMe2Cl2 on the close-packed faces of bare metals, changing the metal", "Core levels after adsorption of SiMe2Cl2 on the metals, nitrides and oxides that meet in selective deposition, changing the surface", "Core levels after adsorption of SiMe2Cl2 on Ru(0001), changing how the surface is ended"], "slab": "The slab was cut from the bulk crystal, with 4 atomic layers. The lowest 2 are held at the bulk's places. Here its cell has 64 Ru, Si, 2 C, 6 H and 2 Cl in all, on 1.01 nm², which makes 0.99 of the added species per nm².", "definition": "A binding energy is the energy that takes one electron out of that atom's core shell, with the other electrons relaxed and the nuclei held, as in the main line of an X-ray photoelectron spectrum (XPS). It counts from the Fermi level. For a shift from a gas, the clean face's work function is added. A shift is this line less the other, so that a positive one is a higher binding energy. Its initial-state part is the change in the depth of the shell's Kohn–Sham level without a hole, and its final-state part is the rest, which is negative where the hole is better screened. Satellites, multiplets and vibrations are left out.", "method": "Plane-wave PAW DFT in VASP 6.6.1, in r²SCAN, RPBE and PBEsol, all on that one structure, with a cutoff of 450 eV, real-space projectors, Gaussian smearing of 0.15 eV, a shifted 3×3 mesh, and the Coulomb kernel cut off across the vacuum. The PAW files are Ru, Si_GW, C, H and Cl_GW. Each energy is the difference of two self-consistent total energies, with and without the hole (ΔSCF). The hole is spherical and has no spin, and the rest of the core is frozen. The runs have no spin. The electron goes to the Fermi level. Our own classical correction, for a charge and its mirror image with the calculated dipole, takes out the repulsion of the hole's periodic images. Charges are Bader's, from critic2, and count the hole's own. They're only a rough guide to a shift, since a hole makes its atom's basin swell, and the border between two atoms of one element moves easily. So a species' gain of Bader electrons overstates what the hole draws from the slab, most of all where its atom is bonded to the surface. A bond here is a distance within about 0.4 Å of the sum of two covalent radii.", "scale": "The calculation gives only differences, so each functional is made to match one measured line of each element, which no shift depends on: Si 2p3/2 at 107.1 eV in SiH4 gas (our estimate from the 107.3 eV that Ozaki et al., 2016 give for Si 2p, which we take for the doublet's centre); Cl 2p3/2 at 207.39 eV in HCl gas (as given by Beach, 1985); C 1s at 290.84 eV in CH4 gas (as given by Wang and Chong, 2025); Ru 3d5/2 at 280 eV from the Fermi level in ruthenium (as given by the X-Ray Data Booklet).", "known_errors": "Our lab check was on faces of metals, clean and with atoms or small molecules. r²SCAN missed 19 measured shifts of the substrate's own top atoms by 0.07 eV on average, or 20% of their mean size (RPBE by 0.06 eV and PBEsol by 0.06 eV), and by 0.1 at most, and had the right sign in 15 of the 15 of 0.2 eV or more. It missed 34 binding energies by 0.20 eV on average, or 0.05% (RPBE by 0.26 eV and PBEsol by 0.27 eV), and by 0.7 at most. In a change of those from one species or surface to another it missed by 0.29 eV, or 23% of the changes' mean size. That met our own marks. It had no case like this one, with such a species on this sort of substrate, so these values' errors may be larger. On the molecules by which we chose the PAW files, r²SCAN's shifts differed on average from those of all-electron PySCF, whose whole core relaxes, by 0.18 eV for Si (7%; 6 molecules; 0.11 eV in the final-state part alone), 0.09 eV for Cl (3%; 7 molecules; 0.03 eV in the final-state part alone), 0.05 eV for C (1%; 10 molecules; 0.03 eV in the final-state part alone) and 0.34 eV for Ru (5%; 3 molecules; 0.07 eV in the final-state part alone). In tests on Al, Cu or Ru, a line moved by 0.02 eV on average and 0.07 at most with the holes twice as far apart, at the same coverage (6 holes, in PBEsol); by 0.01 eV on average and 0.02 at most with a finer k-mesh (6 holes, in PBEsol); by 0.04 eV on average and 0.14 at most with a cutoff of 600 eV and exact projectors (6 holes, in r²SCAN). At the top of a tall species the holes' distance moved one by 0.11 eV. No thicker slab of a metal was tested. No shift of a surface species from a free molecule was checked against measurements, and such a one also has the error of the face's vacuum level. The lines are for this coverage, and include the field of the species in the other cells. In three PBEsol tests outside metals, a quarter of the coverage moved a line by 0.14 to 0.37 eV, or 14 to 27% of the species' change to the vacuum level. A line also depends on its structure: bonds 0.02 Å shorter moved one molecule's Hf 4f by 0.22 eV.", "substrate": {"about": "Its own lines are of a hole in a supercell of 96 atoms of the bulk crystal, at the slab's calculated lattice. The scales' crystals have lattices of their own, so even a pure metal's line can differ a little from the one that sets its scale.", "binding_energy_eV": {"Ru 3d5/2": {"r²SCAN": 279.99, "RPBE": 280.0, "PBEsol": 279.99}}, "clean_face's_work_function_eV": {"r²SCAN": 5.05, "RPBE": 4.87, "PBEsol": 5.17}, "work_function_with_the_species_in_r²SCAN_eV": 3.44}, "lines": [{"line": "Si 2p3/2", "atom": "Si1", "which_is": "Si in SiMe2Cl2, bonded to 2 C and 2 Cl", "atoms_like_it_with_itself": 1, "bond_lengths_ang": {"C": [1.84, 1.85], "Cl": [2.09, 2.09]}, "height_over_the_clean_face's_outermost_heavy_atom_ang": 3.6, "binding_energy_eV": {"r²SCAN": 102.32, "RPBE": 102.13, "PBEsol": 102.06}, "shifts": [{"from": "free SiMe2Cl2's Si bonded to 2 C and 2 Cl", "eV": {"r²SCAN": -0.69, "RPBE": -0.9, "PBEsol": -0.75}, "initial-state_part_in_r²SCAN_eV": 1.68, "final-state_part_in_r²SCAN_eV": -2.37}], "in_r²SCAN": {"bader_charge_without_and_with_the_hole_e": [2.79, 1.79], "species'_gain_of_bader_electrons_with_the_hole": 0.67, "correction_for_the_hole's_images_already_included_eV": -0.04}}, {"line": "Cl 2p3/2", "atom": "Cl2", "which_is": "Cl in SiMe2Cl2, bonded to Si, and to Ru of the surface", "atoms_like_it_with_itself": 2, "bond_lengths_ang": {"Si": [2.09], "surface Ru": [2.62]}, "height_over_the_clean_face's_outermost_heavy_atom_ang": 2.6, "binding_energy_eV": {"r²SCAN": 200.37, "RPBE": 200.29, "PBEsol": 200.2}, "shifts": [{"from": "free SiMe2Cl2's Cl bonded to Si", "eV": {"r²SCAN": -0.41, "RPBE": -0.59, "PBEsol": -0.44}, "initial-state_part_in_r²SCAN_eV": 2.14, "final-state_part_in_r²SCAN_eV": -2.55}], "in_r²SCAN": {"bader_charge_without_and_with_the_hole_e": [-0.74, -0.14], "species'_gain_of_bader_electrons_with_the_hole": 0.43, "correction_for_the_hole's_images_already_included_eV": -0.04}}, {"line": "C 1s", "atom": "C3", "which_is": "C in SiMe2Cl2, bonded to 3 H and Si", "atoms_like_it_with_itself": 2, "bond_lengths_ang": {"H": [1.09, 1.09, 1.1], "Si": [1.84]}, "height_over_the_clean_face's_outermost_heavy_atom_ang": 3.6, "doubt": "With a hole in every cell the work function is under 2 eV, so the species probably draws too many electrons. In one such test, putting the holes twice as far apart cut those by 30%, and the line by 0.11 eV.", "binding_energy_eV": {"r²SCAN": 284.76, "RPBE": 284.74, "PBEsol": 284.64}, "shifts": [{"from": "free SiMe2Cl2's C bonded to 3 H and Si", "eV": {"r²SCAN": -0.72, "RPBE": -0.87, "PBEsol": -0.75}, "initial-state_part_in_r²SCAN_eV": 1.38, "final-state_part_in_r²SCAN_eV": -2.1}], "in_r²SCAN": {"bader_charge_without_and_with_the_hole_e": [-0.74, -1.47], "species'_gain_of_bader_electrons_with_the_hole": 0.42, "range_of_the_like_atoms'_initial-state_shifts_from_this_one_eV": [0.0, 0.24], "correction_for_the_hole's_images_already_included_eV": -0.09}}, {"line": "Ru 3d5/2", "atom": "Ru4", "which_is": "surface Ru bonded to 9 Ru, and to Cl of the species", "atoms_like_it_with_itself": 2, "bond_lengths_ang": {"Ru": "2.60 to 2.74", "species Cl": [2.62]}, "height_over_the_clean_face's_outermost_heavy_atom_ang": 0.0, "binding_energy_eV": {"r²SCAN": 279.69, "RPBE": 279.69, "PBEsol": 279.73}, "shifts": [{"from": "the substrate's own line", "eV": {"r²SCAN": -0.31, "RPBE": -0.3, "PBEsol": -0.26}, "initial-state_part_in_r²SCAN_eV": -0.25, "final-state_part_in_r²SCAN_eV": -0.06}], "in_r²SCAN": {"bader_charge_without_and_with_the_hole_e": [0.02, -0.25], "correction_for_the_hole's_images_already_included_eV": 0.0}}], "agreement_of_the_functionals": {"shifts_whose_sign_they_agree_on": 4, "shifts_whose_sign_they_disagree_on": 0, "their_mean_span": "0.15 eV, or 28% of the shifts' mean size"}, "clean_face's_top_atoms'_binding_energies_in_r²SCAN_eV": ["Ru bonded to 9 Ru, 0.0 Å deep: 279.65", "Ru bonded to 12 Ru, 2.0 Å deep: 280.16"], "structure": {"about": "In Å, with z along the outward normal. The atoms with lines are numbered, and the rest of the species and the slab's nearest atoms follow.", "cell_ang": [[10.788, 0.0, 0.0], [-5.394, 9.343, 0.0], [0.0, 0.0, 23.0]], "atoms": ["Si1 0.00 0.00 0.00", "Cl2 -1.66 0.77 -1.01", "C3 -0.01 -1.84 -0.05", "Ru4 1.37 0.61 -3.60", "C 0.00 0.75 1.69", "H -0.89 0.43 2.24", "H 0.89 0.43 2.24", "H 0.00 1.84 1.63", "H 0.88 -2.23 0.45", "H 0.00 -2.22 -1.08", "H -0.90 -2.22 0.44", "Cl 1.66 0.76 -1.01", "Ru 0.00 1.39 -5.68", "Ru 2.70 1.39 -5.69", "Ru 1.35 -0.94 -5.69", "Ru 0.00 -1.76 -3.65", "Ru -1.36 0.61 -3.60", "Ru 2.71 -1.74 -3.65", "Ru 4.07 0.61 -3.66", "Ru 2.71 2.97 -3.65", "Ru 0.00 2.99 -3.65", "Ru -1.35 -4.05 -3.65", "Ru 1.35 -4.05 -3.65", "Ru 6.72 0.61 -3.66"]}, "run_times": ["the ground state of a slab in VASP, in PBEsol and then RPBE and then r²SCAN (75 atoms): 1,938 s on 16 vCPUs (AMD EPYC).", "a core hole of a slab in VASP, in PBEsol and then RPBE and then r²SCAN, 4 runs (75 atoms): 1,363 to 2,221 s each on 16 vCPUs (AMD EPYC, Intel Xeon)."]}